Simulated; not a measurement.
{"formula": "Hg3BeTe4", "space_group": "I-42m", "property": "point defect", "of": {"defect": "Hg vacancy", "site": ["Hg", "2a", 0, 0, 0]}, "method": {"name": "HSE06 supercell at one k-point, with the atoms held where r²SCAN+rVV10 left them after a search in PBEsol, and corrected for its size", "program": "VASP 6.6.1, with our DFT code for the band gap and the permittivities, and pydefect 0.10.1 for the correction"}, "notes": ["The remaining notes are on the crystal's structure and ground state.", "The ground state's two gaps alone don't show whether spin–orbit coupling has inverted the bands.", "With spin–orbit coupling a gap in r²SCAN+rVV10 is usually too narrow, unless the bands are inverted, so it needn't be nearer the real one than the gap without."], "caution": "Some of these results are doubtful; see the notes after them.", "structure": {"cell": {"a": 6.3, "c": 12.514}, "sites": [["Hg", "2a", 0, 0, 0], ["Hg", "4d", 0, 0.5, 0.25], ["Be", "2b", 0, 0, 0.5], ["Te", "8i", 0.2239, 0.2239, 0.3861]], "relaxed_in": "r²SCAN+rVV10", "starting_structure": "a calculated one from the Alexandria database"}, "values": {"host_band_gap_eV": 0.87, "stable_charges": [2, -2], "further_charges_may_be_stable": true, "transition_levels": [{"charges": "+2/-2", "above_valence_band_eV": 0.13, "below_conduction_band_eV": 0.73}]}, "ground_state": {"method": "r²SCAN+rVV10", "program": "our DFT code", "energy_above_hull_meV_per_atom": 14, "magnetic_order": "none"}, "notes_on_the_results": {"notes": ["Charges from +2 to −2 were calculated, in a supercell of 48 atoms whose images lie 11.8 Å apart. There, at one mean-value k-point, away from Γ, VASP relaxed 19 defect structures with PBEsol, and then, with r²SCAN+rVV10, the best at each charge that the defect held. A relaxation stops, often at its first step in the second functional, once it is predicted to gain under 4 meV more in the first or 8 meV in the second, and that gain is counted. One that runs out of steps may have up to 50 meV left. The size correction (after Kumagai and Oba) uses a static permittivity taken as 17.2 to 18.2 by axis. In our DFT code's perturbation theory with r²SCAN a polar vibration is too near zero in frequency to fix the permittivity, and that vibration is taken as real and very soft. That functional gives this crystal a direct gap of only 0.47 eV, so the permittivity is a rough one, from a coarse k-mesh that avoids the points of high symmetry. Of two sites it is on the one that is lowest at a charge of −2, by 0.09 eV in PBEsol. Its other charges were started only there, and on another site its levels may differ.", "VASP then ran HSE06 on four of the defect's structures and on the perfect cell, with the atoms held. Those are the states that were stable in r²SCAN or might become so, and the hybrid hasn't tested any other charge. The valence-band top is the perfect cell's highest level, moved by r²SCAN's step from its k-point to the true top, and the gap of 0.9 eV is HSE06's by our DFT code. These values leave out spin–orbit coupling, which narrows the ground state's gap by 0.25 eV.", "As the Fermi level rises through the gap, the defect's charge goes from +2 to −2. (+2/−2) lies 0.13 eV above the valence-band top and 0.73 eV below the conduction-band bottom. It takes more than one electron at once (negative U), and there the charge +1 lies at most 0.39 eV higher (as −2 with free holes), 0 lies 0.18 eV higher by a hydrogen-like estimate and −1 lies 0.06 eV higher by a hydrogen-like estimate.", "Counting from the valence-band top, the study from r²SCAN+rVV10's energies, in the same gap, has (0/−1) shallow, about 0.018 eV from the valence-band top by a hydrogen-like model; (−1/−2) shallow, about 0.073 eV from the valence-band top by a hydrogen-like model.", "At a charge of −2, its 4 nearest Te (at first 2.84 Å away) move about 0.3 Å inwards. At a charge of +2, one Te atom nearby moves 3.4 Å, into the empty site, and then has 3 Te at 2.82 to 2.99 Å.", "In HSE06 some of the charge is in a band at a charge of −1, so that state is left out.", "At a charge of 0 or above, the vacancy's holes can bond the anions around it in many ways. So further starting structures brought those anions together, or moved one towards the empty site. The most promising new structures, if any, were also relaxed in r²SCAN+rVV10, and count where it finds them clearly lower. A still lower one isn't ruled out. That near the valence-band top, and at so high a charge, (+2/−2) may not lie in the gap at all, given the error of the correction for the cell's size.", "These further numbers aren't settled. A state at a charge of −1 isn't counted, since some of the charge is in a band. If it is counted, then by HSE06's own states, at +2, 0, −1 and −2, (+2/−1) lies 0.11 eV above the valence-band top, and (−1/−2) lies 0.22 eV above the valence-band top. The energy of so spread a hole depends on the cell. At its one k-point, the perfect crystal's highest filled level lies 0.16 eV below the valence-band top, and the hole gains up to 0.09 eV by exchange with itself.", "At a charge of +2 it has in effect become Te on Hg's site beside a vacancy of Te. No barrier to that change was calculated, so a plain vacancy may persist, with other levels. Only the nearest neighbours are listed, so longer bonds may be left out.", "A charge of 0 or −1 came out stable in r²SCAN, and here its energy is only an estimate, so the level that skips it may be false.", "The remaining notes are on the crystal's structure and ground state.", "In r²SCAN+rVV10, a gap as narrow as this crystal's is often half the real one, or less."], "on_the_method": {"known_error": "This sort of defect wasn't checked systematically, but donors' levels deeper than 0.1 eV were 0.3 eV from measured ones on average, and anion vacancies' 0.5 eV."}}, "run_times": {"this_property": ["Our DFT code, r²SCAN single point, 2 runs (8 atoms): 12 s (147 k-points) and 16 s (36 k-points) on 4 vCPUs.", "Our DFT code, r²SCAN single point with band energies, 2 runs (8 atoms, 5×5×5 k-mesh): 13 s (bands at 3 k-points) and 28 s (bands at 61 k-points) on 4 vCPUs (AMD EPYC).", "Our DFT code, HSE06 single point with band energies (8 atoms, 75 k-points, bands at 1 k-point): 71 s on 16 vCPUs (Intel Xeon).", "Our DFT code, r²SCAN single point with band energies (8 atoms, 75 k-points, bands at 4 k-points): 10 s on 4 vCPUs (Intel Xeon).", "Our DFT code, r²SCAN DFPT permittivity and Born charges with their ground state (8 atoms, 32 k-points): 6.8 min on 4 vCPUs (Intel Xeon).", "Our DFT code, r²SCAN DFPT Γ-point phonons with their ground state (8 atoms, 32 k-points): 15 min on 4 vCPUs (Intel Xeon).", "pydefect, finite-size charge corrections, 18 runs: 1 to 5 s each on 4 vCPUs (AMD EPYC), summing to 43 s.", "Its runs, timed or not, include those on the perfect crystal, and the semilocal search for the defect's structures."]}}